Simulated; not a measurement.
{"formula": "SnIr2S5", "space_group": "P2/m", "property": "large polarons", "method": {"name": "r²SCAN+rVV10, by Fröhlich's model and Feynman's solution of it, from the band masses, the Born charges and the vibrations at Γ, with the response to a field in r²SCAN", "program": "dft", "known_error": "In our tests on six simple semiconductors and halides, the electrons' coupling lay within 20% of the value that follows from measurements in five (listed by Devreese, arXiv:cond-mat/0004497) and was half of it in CuCl (whose measured phonon we took from memory), and holes, edges of d or f bands and compounds of Pb, Bi or Po weren't tested."}, "notes": ["Spin–orbit coupling is left out. Where an edge is made of the levels of Sn or Ir, other than s levels, it can change that carrier's mass severalfold, and the other values change with the mass.", "Masses are in electron masses, at the polar phonons' energy from each band edge, and α is the Fröhlich coupling. The model leaves out short-range forces, which can trap a carrier whatever its α.", "Here k is in the reciprocal vectors of the cell that is given.", "The remaining notes are on the crystal's structure and ground state.", "The gap in r²SCAN+rVV10 is typically 20 to 30% too narrow, by our tests."], "caution": "Some of these results are doubtful; see the notes after them.", "structure": {"cell": {"a": 7.27, "b": 3.59, "c": 12.171, "beta": 102.78}, "sites": [["Sn", "2m", 0.1696, 0, 0.3439], ["Ir", "2m", 0.2499, 0, 0.1441], ["Ir", "2n", 0.2559, 0.5, 0.8526], ["S", "2m", 0.1842, 0, 0.7189], ["S", "2m", 0.3424, 0, 0.9737], ["S", "2n", 0.0427, 0.5, 0.0992], ["S", "2n", 0.245, 0.5, 0.4757], ["S", "2n", 0.4618, 0.5, 0.2154]], "relaxed_in": "r²SCAN+rVV10", "starting_structure": "a guess, made by putting other elements into another crystal's structure, and relaxing or resizing it with learned potentials"}, "values": {"electron_frohlich_coupling": 0.494, "electron_polaron_binding_meV": 14, "electron_polaron_mass_m_e": 1.5, "hole_frohlich_coupling": null, "hole_polaron_binding_meV": null, "hole_polaron_mass_m_e": null, "mean_longitudinal_polar_phonon_meV": 28}, "ground_state": {"method": "r²SCAN+rVV10", "program": "dft", "energy_above_hull_meV_per_atom": 0, "magnetic_order": "none"}, "notes_on_the_results": {"notes": ["ε∞ is 10.12 and ε₀ is 12.2, and 1/ε∞ − 1/ε₀, as a mean over directions, is 0.0164. The longitudinal polar modes that screen most lie between 11 and 46 meV. One mean stands for them only roughly.", "Electrons, at the zone-boundary point k = (0.5, 0.5, −0.5): the conductivity mass is 1.3, and α uses ⟨√m⟩² = 1.9. Summed over the polar modes, α is 0.49, and with a mean phonon of 29 meV the length √(ħ/2mω) is 8.4 Å. The polaron is bound by 14.4 meV, and its mass is 1.5. With the band's anisotropy, the coupling is taken to add to the polaron's mass as α = 0.69 would in a round band. By direction and band, the masses run from about 0.65 to 19 or more, so one mass stands for them only roughly.", "Holes, at the zone-boundary point k = (0, 0, 0.5): the conductivity mass is 0.76, and α uses ⟨√m⟩² = 0.85. Summed over the polar modes, α is 0.34, and with a mean phonon of 28 meV the length √(ħ/2mω) is 12.6 Å. The polaron is bound by 9.7 meV, and its mass is 0.81. With the band's anisotropy, the coupling is taken to add to the polaron's mass as α = 0.40 would in a round band. By direction and band, the masses run from about 0.42 to 1.9 or more, so one mass stands for them only roughly. None of these numbers for the holes counts as a value, since in r²SCAN+rVV10 another valley at a point near k = (0.25, 0, −0.06), or a flat stretch of the band, lies within 0.05 eV of their edge, and the model leaves that out.", "With so narrow a calculated gap, ε∞ and a light band's mass can be far off, and the polarons' values with them."]}, "run_times": {"this_property": ["r²SCAN+rVV10 finite-difference Γ-point phonons with their ground state (16 atoms, 72 k-points): 3.3 min on 16 vCPUs (Intel Xeon).", "r²SCAN DFPT permittivity and Born charges with their ground state (16 atoms, 72 k-points, further k-points of its own for the field's response): 36 s on 16 vCPUs (AMD EPYC).", "r²SCAN+rVV10 single point with band energies, 5 runs (16 atoms, 36 k-points): from 4 s (bands at 35 k-points) to 15 s (bands at 40 k-points) on 16 vCPUs, summing to 42 s.", "r²SCAN+rVV10 single point with band energies (16 atoms, 36 k-points, bands at 6 k-points): 17 s on 4 vCPUs (Intel Xeon).", "Together these used 75 vCPU-minutes."]}}